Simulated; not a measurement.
{"material": "amorphous Al₆₅P₂₄B₁₁ oxide", "nominal_atomic_percent": {"Al": 23.72, "B": 4.01, "O": 63.5, "P": 8.76}, "how_its_cells_were_made": "The learned potential PET-MAD-S 1.6 cooled 6 melts of about 100 atoms (starting temperature 3900 to 4400 K) at 110 to 120 K/ps, with its pressure corrected to DFT's, to 45% of their starting temperature, and then to 300 K in a few ps. VASP, in r²SCAN+rVV10 without spin, then relaxed each glass's atoms and volume at 0 K. Springs kept the hot anions from pairing. So fast a quench leaves more disorder than a real glass has, and the composition may really crystallise or unmix.", "cell": "Number 5 of 6. One cell's values scatter about the glass's.", "atoms_in_the_cell": {"Al": 23, "B": 4, "O": 63, "P": 9}, "structure": {"method": "A learned potential's quench, last relaxed in r²SCAN+rVV10 by our DFT code.", "cubic_cell_side_angstrom": 10.543, "positions_angstrom": {"Al": [[4.05, 1.04, 5.69], [8.14, 0.91, 0.27], [5.27, 10.4, 9.81], [7.69, 9.19, 8.56], [4.92, 9.55, 1.83], [8.53, 6.18, 9.27], [6.65, 3.93, 10.33], [1.5, 8.06, 9.04], [2.56, 4.4, 7.27], [1.47, 0.66, 8.14], [9.96, 1.58, 5.86], [5.82, 4.88, 3.39], [7.16, 10.24, 5.36], [4.48, 2.11, 0.74], [7.24, 2.85, 2.14], [8.48, 5.85, 1.61], [0.73, 5.39, 3.31], [0.64, 4.69, 0.47], [6.71, 2.31, 5.23], [3.49, 9.76, 7.4], [9.79, 0.3, 2.32], [3.2, 8.7, 4.41], [7.25, 7.49, 6.59]], "B": [[9.52, 1.8, 8.6], [9.48, 6.78, 5.2], [3.79, 7.78, 0.04], [0.5, 5.68, 8.59]], "O": [[7.43, 9.33, 6.83], [5.23, 0.56, 1.05], [9.21, 9.79, 0.96], [2.0, 3.58, 5.88], [3.64, 7.07, 4.85], [0.64, 1.89, 4.6], [1.46, 8.8, 4.59], [1.87, 9.45, 8.09], [5.77, 0.77, 5.1], [4.93, 9.73, 8.27], [6.5, 8.82, 2.04], [0.01, 1.57, 7.68], [7.48, 4.64, 2.44], [6.05, 6.72, 3.37], [3.02, 7.44, 9.56], [10.24, 5.5, 9.74], [8.35, 7.28, 2.7], [3.97, 6.95, 1.15], [3.59, 5.73, 6.91], [0.02, 10.38, 6.0], [4.17, 4.97, 2.56], [0.67, 8.5, 0.04], [4.48, 8.96, 0.18], [7.16, 8.75, 4.4], [7.63, 2.61, 0.33], [8.25, 6.44, 5.63], [3.45, 3.41, 8.41], [3.8, 9.74, 5.69], [10.39, 6.0, 4.61], [1.17, 4.61, 8.22], [7.07, 10.35, 9.78], [5.09, 5.0, 5.05], [0.56, 6.94, 8.11], [9.5, 1.16, 9.74], [5.58, 7.09, 6.41], [5.1, 2.21, 6.92], [8.22, 1.18, 5.38], [10.2, 5.25, 1.85], [0.61, 2.97, 0.31], [8.59, 5.03, 7.86], [8.46, 2.59, 8.17], [1.72, 0.95, 9.86], [6.28, 2.99, 3.67], [9.4, 9.19, 9.07], [9.91, 9.81, 3.68], [7.58, 7.41, 8.38], [2.88, 0.95, 7.15], [2.82, 2.15, 1.17], [3.15, 1.97, 4.43], [5.51, 3.43, 1.06], [8.92, 7.42, 0.17], [1.59, 3.83, 3.45], [7.2, 3.65, 6.28], [5.89, 3.77, 8.76], [4.77, 1.67, 9.46], [8.34, 1.28, 2.15], [9.65, 3.39, 6.14], [3.73, 9.37, 2.97], [7.62, 5.37, 0.0], [2.35, 5.06, 0.72], [0.75, 0.9, 1.67], [2.07, 6.41, 2.74], [9.79, 8.13, 5.51]], "P": [[9.71, 8.72, 10.49], [1.45, 1.74, 0.6], [7.01, 7.87, 3.13], [1.87, 2.81, 4.57], [4.81, 2.78, 8.31], [4.5, 6.21, 5.77], [0.09, 9.29, 4.94], [8.49, 3.75, 7.06], [3.15, 5.8, 1.82]]}}, "density": {"method": "The volume that VASP's r²SCAN+rVV10 gave after the learned potential's quench.", "known_error": "It was 4% from the measured density (root mean square) in 45 oxide glasses and dense films.", "g_per_cm3": 2.76}, "thermal_conductivity": {"method": "Calculated by the harmonic theory of Allen and Feldman, in r²SCAN+rVV10 without spin, by our plane-wave PAW DFT code. That relaxed the cell's atoms again at its volume, to 0.003 eV/Å, and found its force constants by perturbation theory, at 500 eV and Γ. They were interpolated to 4×4×4 wavevectors, with the long-ranged forces of the Born charges. A mode's diffusivity sums its couplings to the others by the heat flux, and we gave that sum's delta function a Gaussian's standard deviation of 1.6 meV, which is four spacings of the lower half of the modes. The modes have Bose–Einstein statistics, and the structure is frozen at every temperature. Anharmonicity, the long free paths of sound waves, any electrons' heat and a film's interfaces are left out.", "known_error": "It usually reads low, and it failed its check on films. For about 55 bulk oxide glasses at room temperature, it gave a median 0.8 of the measured value, and 0.65 to 1.1 for eight in ten. About a quarter of those were measured as diffusivities, which we multiplied by our own heat capacities. For 19 oxide and nitride films the median was 0.8 too, but that range was 0.5 to 1.6, and it predicted the changes between one laboratory's films no better than assuming none. In–Zn and In–Ga–Zn oxides read 0.45 to 0.75, and no oxide of Hf or Zr could be checked. Other temperatures are nearly unchecked, and the cold values can be much lower still, as Si₃N₄'s was at 100 K.", "cautions": ["Some of these results are doubtful; see the notes after them."], "at_300_k_w_per_m_k": 0.975, "along_x_y_and_z_at_300_k_w_per_m_k": [0.979, 0.986, 0.959], "by_temperature_w_per_m_k": {"100 K": 0.452, "150 K": 0.646, "200 K": 0.79, "250 K": 0.896, "300 K": 0.975, "400 K": 1.08, "500 K": 1.14, "600 K": 1.18}, "notes_on_the_results": {"cautions": ["In this cell, some interpolated modes away from Γ are imaginary, and are left out.", "In this cell, halving or doubling the Gaussian changes the value at 100 K by 13%."]}}, "dielectric_response": {"method": "Perturbation theory in r²SCAN+rVV10 by our DFT code, on a shifted 2×2×2 mesh, with the ions' part from the harmonic modes at Γ. One soft mode can dominate that part in a cell.", "known_error": "These weren't themselves checked against measurements. In 356 oxide cells both constants were a median 2% above those of a method in VASP, whose static constant erred by about 25% against measured oxides. That one was 1.6 to 1.8 times too high for five of nine films with much La or Zr, and only 0.4 to 0.6 of the four highest measured constants, those of Nb₂O₅, SrTa₂O₆, LaLuO₃ and a bismuth borate.", "electronic_dielectric_constant": 2.51, "static_dielectric_constant": 6.36, "mean_born_charges_e": {"Al": 2.79, "B": 2.15, "O": -1.67, "P": 3.57}}, "run_times": ["r²SCAN+rVV10 relaxation, perturbation theory with a field and Allen–Feldman sums in our DFT code (99 atoms): 338 s on 16 vCPUs (AMD EPYC)."]}